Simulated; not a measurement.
{"formula": "WMoSe4", "space_group": "P-6m2", "property": "doping limits", "method": {"name": "r²SCAN+rVV10 supercells of the charged native defects, at one k-point, corrected for their size, and set against HSE06's band edges", "program": "VASP 6.6.1, with our DFT code for the band edges and the permittivity, and pydefect 0.10.1 for the correction", "known_error": "Where two crystals' limits differed by 0.75 eV or more, the one with the lower value had reached the higher measured carrier density in 26 of 26 p-type pairs, mostly against three oxides, and 36 of 47 n-type ones, and in wide gaps the limits can be too hopeful by 0.7 eV or more."}, "notes": ["The limits are from vacancies of W, Mo and Se; interstitial W, Mo and Se; the antisites Se on W, Se on Mo, W on Se and Mo on Se. Net charges are in brackets, with any spin. With its electrons paired, each is taken at its usual charges, or, if it has none, at growing charges of both signs, up to one that is too great for it, and beyond 4 only as far as its ions' full charges lead. Unpaired electrons are tried where one of those states has a level for them. A listed state needn't be the defect's stable one anywhere in the gap, and at a high charge may include carriers that the host traps beside it. The supercell has 54 atoms, and its images lie 9.9 Å apart. There, at one mean-value k-point, away from Γ, VASP relaxed 117 defect structures with PBEsol, and then, with r²SCAN+rVV10, each defect's best at each charge that it held. A relaxation stops, often at its first step in the second functional, once it is predicted to gain under 4 meV more in the first or 8 meV in the second, and that gain is counted. One that runs out of steps may have up to 50 meV left. The size correction (after Kumagai and Oba) uses a static permittivity of 6.6 to 15.5 by axis.", "A limit is the Fermi level at which the first of these native defects costs nothing, and says nothing of whether a dopant dissolves or is shallow."], "caution": "Some of these results are doubtful; see the notes after them.", "structure": {"cell": {"a": 3.302, "c": 13.122}, "sites": [["W", "1a", 0, 0, 0], ["Mo", "1d", "1/3", "2/3", 0.5], ["Se", "2g", 0, 0, 0.3736], ["Se", "2h", "1/3", "2/3", 0.1269]], "relaxed_in": "r²SCAN+rVV10", "starting_structure": "a calculated one from the Alexandria database"}, "values": {"host_band_gap_eV": 1.42, "p_type_limit_above_valence_band_eV": -1.64, "n_type_limit_below_conduction_band_eV": -1.01, "growth_for_these_limits": "the best for each doping", "are_only_lower_bounds": true}, "ground_state": {"method": "r²SCAN+rVV10", "program": "our DFT code", "energy_above_hull_meV_per_atom": 1, "magnetic_order": "none"}, "notes_on_the_results": {"notes": ["Aligned by the mean electrostatic potential, HSE06's valence-band top lies 0.20 eV below r²SCAN+rVV10's, and its conduction-band bottom 0.20 eV above r²SCAN+rVV10's, whose gap is 1.02 eV with the supercell's settings. These values leave out spin–orbit coupling, which narrows the ground state's gap by 0.06 eV. The chemical potentials are bounded by the crystal's competing phases, calculated in our DFT code with r²SCAN+rVV10 at 0 K. Any lower form of its own formula is ignored. These energies put the crystal 1 meV per atom above its competing phases of other formulas, which is within the functional's error, so it is taken as level with them, which narrows the chemical potentials' range or fixes them.", "p-type limit: −1.64 eV, counted from the valence-band top into the gap, and so inside the band. Only with the Fermi level there would interstitial Mo (4+) cost nothing. This is with chemical potentials, counted from the elements at 0 K, of −1.85 eV for W, −2.26 eV for Mo and 0.00 eV for Se, in equilibrium with elemental Se, solid W₂MoSe₆ from our own calculations and solid MoSe₂ from the Materials Project. The limit depends on how stable solid W₂MoSe₆ really is, for which only a predicted structure was used.", "In that growth, with the Fermi level at the valence-band top, the formation energies, in the order in which the donors would pin it, are 6.56 eV for interstitial Mo (4+), 4.98 eV for interstitial Mo (3+, spin 3/2), 3.38 eV for Se on W (2+), 3.41 eV for Se on Mo (2+), 7.11 eV for interstitial W (4+), 5.88 eV for interstitial W (3+, spin 3/2), 5.29 eV for interstitial Mo (2+, spin 2), 3.10 eV for Se on W (+, spin 1/2), 3.17 eV for Se on Mo (+, spin 1/2), 6.47 eV for interstitial W (2+, spin 1), 6.83 eV for Mo on Se (2+), 6.92 eV for W on Se (2+), 6.26 eV for interstitial Mo (+, spin 3/2), 6.77 eV for Mo on Se (+, spin 1/2), 7.18 eV for W on Se (+, spin 1/2) and 7.38 eV for interstitial W (+, spin 1/2). Where a defect costs more at a greater charge, by these energies it never takes that charge with the Fermi level in the gap. Interstitial Mo (4+) has 6 Se at 2.49 to 2.57 Å.", "n-type limit: −1.01 eV, counted from the conduction-band bottom into the gap, and so inside the band. Only with the Fermi level there would the Se vacancy (2−) and the Mo vacancy (5−, spin 1/2) cost nothing. This is with chemical potentials, counted from the elements at 0 K, of −0.16 eV for W, −0.57 eV for Mo and −0.84 eV for Se, in equilibrium with solid W₂MoSe₆ from our own calculations and solid MoSe₂ from the Materials Project.", "In that growth, with the Fermi level at the conduction-band bottom, the formation energies, in the order in which the acceptors would pin it, are 2.03 eV for the Se vacancy (2−), 5.06 eV for the Mo vacancy (5−, spin 1/2), 4.12 eV for the Mo vacancy (4−, spin 1), 4.21 eV for the W vacancy (4−, spin 1), 3.79 eV for the W vacancy (3−, spin 3/2), 3.94 eV for the Mo vacancy (3−, spin 3/2), 1.77 eV for the Se vacancy (−, spin 1/2), 3.90 eV for the W vacancy (2−, spin 1), 4.14 eV for interstitial Se (2−), 4.87 eV for Se on Mo (2−), 5.20 eV for Mo on Se (2−), 5.42 eV for Se on W (2−), 5.52 eV for W on Se (2−), 4.29 eV for the W vacancy (−, spin 3/2), 4.51 eV for interstitial Se (−, spin 1/2), 4.55 eV for Mo on Se (−, spin 1/2), 5.04 eV for Se on Mo (−, spin 1/2), 5.16 eV for W on Se (−, spin 1/2) and 5.19 eV for Se on W (−, spin 1/2). Where a defect costs more at a greater charge, by these energies it never takes that charge with the Fermi level in the gap. Around the Se vacancy (2−), its 3 nearest Mo (at first 2.53 Å away) move about 0.05 Å inwards.", "The Se vacancy (2+), the Se vacancy (+), interstitial W (5+), interstitial Mo (5+), Se on W (4+), Se on W (3+), Se on Mo (4+), Se on Mo (3+), W on Se (4+), W on Se (3+), Mo on Se (4+) and Mo on Se (3+) are left out, since each doesn't hold that charge here, and takes electrons from the valence band or from distant atoms. The W vacancy (5−), Se on W (4−), Se on W (3−), Se on Mo (4−), Se on Mo (3−), W on Se (4−), W on Se (3−), Mo on Se (4−) and Mo on Se (3−) are left out, since each doesn't hold that charge here, and gives electrons to the conduction band or to distant atoms. Whether a defect holds a charge was tested only in PBEsol or r²SCAN, so a state that is left out might be held with the Fermi level between r²SCAN's band edge and HSE06's. Both limits lie beyond r²SCAN's own band edges, so such a state could pin the Fermi level sooner. W on Mo and Mo on W weren't calculated, being neutral at the ions' usual charges. But such an added ion may take another charge, so a limit may be too hopeful. A hole or an electron in a wide orbital that is made of a band's own states is taken to move with that band's edge from r²SCAN to HSE06. The formation energies above include that change, which is 0.40 eV for Se on W (2+), 0.20 eV for Se on W (+, spin 1/2), 0.40 eV for Se on Mo (2+), 0.20 eV for Se on Mo (+, spin 1/2), 0.39 eV for the W vacancy (4−, spin 1), 0.59 eV for the Mo vacancy (5−, spin 1/2), 0.39 eV for Se on W (2−), 0.39 eV for W on Se (2−) and 0.39 eV for Mo on Se (2−). Far inside a band, a charge state that wasn't calculated can form first. So may one that the defect doesn't hold at the band's edge. Such a limit can therefore be too hopeful, by up to about 1 eV.", "The remaining notes are on the crystal's structure and ground state.", "At its size, the gap in r²SCAN+rVV10 is typically 20 to 40% too narrow, by our tests, and can be under half the real one."]}, "run_times": {"this_property": ["Our DFT code, r²SCAN single point, 2 runs (6 atoms): 7 s (98 k-points) and 10 s (363 k-points) on 4 vCPUs (AMD EPYC).", "Our DFT code, r²SCAN single point with band energies, 3 runs (6 atoms): from 7 s (98 k-points, bands at 70 k-points) to 16 s (98 k-points, bands at 18 k-points) on 4 vCPUs, summing to 30 s.", "Our DFT code, HSE06 single point with band energies (6 atoms, 128 k-points, bands at 2 k-points): 35 s on 16 vCPUs (AMD EPYC).", "Our DFT code, r²SCAN DFPT Γ-point phonons, permittivity and Born charges with their ground state (6 atoms, 300 k-points, further k-points of its own for the field's response): 34 s on 16 vCPUs (AMD EPYC).", "pydefect, finite-size charge corrections, 169 runs: 2 to 4 s each on 4 vCPUs (AMD EPYC), summing to 7.4 min.", "Its runs, timed or not, include those on the perfect crystal, and any on an element, but not those behind its hull of competing phases."]}}